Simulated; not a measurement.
{"formula": "Mg4Pt2GaGe", "space_group": "P-6m2", "property": "relaxed structure and formation energy", "method": {"name": "r²SCAN", "program": "dft", "known_error": "On alloys and other crystals with few anions or none in our tests, it missed measured formation enthalpies by 0.05 eV per atom and volumes by 1.5% on average. Its competing phases and elements may have used any of our builds. Put on one zero, their energies agreed within 0.13 meV per atom in nine of ten, but about one magnetic run in fifty ended in another state."}, "notes": ["A learned potential took the relaxation's first steps, and DFT finished it. No distortion of lower symmetry was looked for, except any that an order of spins or orbitals brings, so the crystal may be unstable against one.", "The values with spin–orbit coupling rest on a further run, with no atom moved. All the others leave it out.", "The hull is built from a list of measured and predicted phases of these elements, in the same method. Most of those were relaxed by a learned potential and then loosely by DFT, which in a few left the potential's cell as it was.", "In our tests the cohesive energies of 22 transition metals missed by 0.4 eV per atom on average, and a compound carries its elements' errors in proportion.", "The states at the Fermi level are averaged over about 0.1 eV.", "A label such as Mg1 counts that element's sites, in the structure's order.", "Our list of phases has no other structure of this formula, so none was compared."], "values": {"formation_energy_eV_per_atom": -0.674, "energy_above_hull_meV_per_atom": 0, "cohesive_energy_eV_per_atom": 3.79, "band_gap_eV": 0.0, "states_at_fermi_level_per_eV_per_atom": 0.15, "unenhanced_sommerfeld_coefficient_mJ_per_K2_per_mol_of_atoms": 0.35, "density_g_per_cm3": 7.41, "volume_Å3_per_atom": 17.65, "magnetic_order": "none", "formation_energy_with_spin_orbit_eV_per_atom": -0.665, "band_gap_with_spin_orbit_eV": 0.0, "states_at_fermi_level_with_spin_orbit_per_eV_per_atom": 0.15, "dimensions_of_bonding": 3, "is_polar": false, "nearest_neighbours_Å": {"Pt–Ga": 2.52, "Pt–Ge": 2.52, "Mg–Mg": 2.8, "Mg–Pt": 2.82}, "neighbours": {"Mg1": "4 Pt (1 at 2.82 and 3 at 2.91 Å), 4 Mg (3 at 2.90 and 1 at 2.91 Å) and 3 Ge at 2.91 Å", "Mg2": "4 Mg (1 at 2.80 and 3 at 2.90 Å), 4 Pt at 2.88 Å and 3 Ga at 2.88 Å", "Pt1": "3 Ga at 2.52 Å and 8 Mg (2 at 2.82 and 6 at 2.88 Å)", "Pt2": "3 Ge at 2.52 Å and 8 Mg (2 at 2.88 and 6 at 2.91 Å)", "Ga": "3 Pt at 2.52 Å and 6 Mg at 2.88 Å", "Ge": "3 Pt at 2.52 Å and 6 Mg at 2.91 Å"}, "lowest_mixture_of_other_formulas": [{"formula": "Mg2PtGa", "space_group": "P6_3/mmc", "share_of_atoms": 0.5, "formation_energy_eV_per_atom": -0.709, "structure_is_from": "OQMD"}, {"formula": "Mg3Pt2Ge2", "space_group": "Pbcm", "share_of_atoms": 0.328, "formation_energy_eV_per_atom": -0.648, "structure_is_by_analogy": true}, {"formula": "Mg2Ge", "space_group": "Fm-3m", "share_of_atoms": 0.094, "formation_energy_eV_per_atom": -0.351, "structure_is_from": "the Materials Project"}, {"formula": "Mg3Pt2", "space_group": "C2/c", "share_of_atoms": 0.078, "formation_energy_eV_per_atom": -0.82, "structure_is_from": "our own calculations"}], "energy_above_that_mixture_meV_per_atom": -10}, "structure": {"cell": {"a": 4.367, "c": 8.551}, "sites": [["Mg", "2g", 0, 0, 0.3301], ["Mg", "2h", "1/3", "2/3", 0.1635], ["Pt", "1a", 0, 0, 0], ["Pt", "1d", "1/3", "2/3", 0.5], ["Ga", "1e", "2/3", "1/3", 0], ["Ge", "1f", "2/3", "1/3", 0.5]], "relaxed_in": "r²SCAN", "before_relaxation": {"source": "a calculated one from the Open Quantum Materials Database", "space_group": "P-6m2", "cell": {"a": 4.407, "c": 8.563}, "sites": [["Mg", "2g", 0, 0, 0.3295], ["Mg", "2h", "1/3", "2/3", 0.1643], ["Pt", "1a", 0, 0, 0], ["Pt", "1d", "1/3", "2/3", 0.5], ["Ga", "1e", "2/3", "1/3", 0], ["Ge", "1f", "2/3", "1/3", 0.5]]}}, "notes_on_the_results": {"notes": ["The formation energy is relative to hcp Mg, fcc Pt, α-Ga and diamond Ge.", "The relaxed crystal is itself among the listed phases, one from OQMD.", "No moments survive from a start with parallel spins."]}, "run_times": {"relaxation_and_ground_state": ["The learned potential PET-MAD, first guess at the structure, which DFT may not use (8 atoms): 18 s on 4 vCPUs (Intel Xeon).", "r²SCAN single point, 4 runs (8 atoms): from 8 s (256 k-points, light settings) to 18 s (75 k-points, spin-polarised) on 4 vCPUs (Intel Xeon), summing to 49 s.", "r²SCAN relaxation, 2 runs (8 atoms, 5 steps): 15 s (405 k-points) and 1.7 min (726 k-points) on 4 vCPUs (AMD EPYC).", "r²SCAN single point with band energies (8 atoms, 405 k-points, bands at 147 k-points): 41 s on 4 vCPUs (Intel Xeon Platinum 8488C).", "r²SCAN single point with density of states (8 atoms, 196 k-points, 1,568-point k-mesh for the density of states): 19 s on 4 vCPUs (Intel Xeon 6975P-C).", "r²SCAN+SOC single point with density of states (8 atoms, 196 k-points, 1,568-point k-mesh for the density of states): 73 s on 4 vCPUs (Intel Xeon Platinum 8488C).", "Together these used 21 vCPU-minutes."]}}